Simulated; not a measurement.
{"property": "capture of carriers at a defect's level", "host": "Hf₀.₅Zr₀.₅O₂ in hafnia's polar orthorhombic form, with Hf and Zr in alternate (001) planes", "formula": "HfZrO4", "space_group": "Pc", "defect": "Al on a site of Hf next to a vacancy of O", "symbol": "Al_Hf–v_O", "level": "(+1/0)", "lies_on": "site 2 of O's 4 kinds (2 Hf and 1 Zr at a mean 2.11 Å in the crystal)", "method": "Every value is calculated by DFT, and not measured, in our plane-wave PAW DFT code. Each is under its method's name: the screened hybrid HSE06; DD-r²SCAN, which is r²SCAN with a share of 1/ε∞ = 0.205 of unscreened exact exchange; the middle-range hybrid HISS; or plain r²SCAN, whose gap is too narrow. The cell has 144 sites, on r²SCAN's lattice, with one mean-value k-point and smooth cutoffs centred on 510 eV (HSE06 and HISS) and 540 eV (DD-r²SCAN and r²SCAN). Each charge's start came from a search of many sites, shapes and spins in r²SCAN and HSE06, on an earlier build. HSE06 relaxed those starts. To find two states that a downhill path joins, one charge's structure is then given the other charge and relaxed. Each method relaxed both states at those spins, and followed each along the line through the minima, with closed shells kept unpolarised. Lower electronic states were searched for at both minima's structures, and not at the other points. The points take a looser SCF tolerance than the default, which moved a test's energy by under 0.2 meV. Where the carrier leaves its orbital on the defect, the difference of the two curves is extended as a straight line. Levels have Kumagai and Oba's correction (Phys. Rev. B 89, 195205), and count from that method's own band edges. The ions beyond the cell are added, as a second vibration that a point charge displaces, to the relaxation energies, Huang–Rhys factors, light, barriers and cross-sections. Cross-sections follow Alkauskas, Yan and Van de Walle (Phys. Rev. B 90, 075202), on each method's anharmonic curves. All take HSE06's electron–phonon coupling with the bands within 26 meV of the edge, uncorrected for the cell's charge, and a point charge's Sommerfeld factor at HSE06's harmonic mean mass. That analysis is by our own code. There is no spin–orbit coupling, dispersion term, vibrational entropy or narrowing of the gap by vibrations.", "lab_check": {"result": "This kind missed most of the marks that were set before it was compared with measurements. Only its levels passed. The figures are HSE06's, mostly for Si, Ge and GaN, and no gate oxide or silicon nitride was checked.", "levels": "Passed in HSE06 and DD-r²SCAN, and missed in the other two. 55 of 57 were found, and missed by 0.13 eV on average (10% of the gap), and by up to 0.67. DD-r²SCAN's missed by 0.13, HISS's by 0.18 and r²SCAN's by 0.28. Differences within a host missed by 0.14 eV, which is 90% of their mean size, though those over 0.2 eV had the right sign in 93% of pairs. The only three in oxides (Ga₂O₃ and ZnO) were all about 0.4 eV too shallow (34 to 71% of their depth). HSE06's gaps of GaN and AlN are 8% too narrow, and the other hybrids' 5 to 16% too wide. Oxides' gaps may be further off.", "relaxation_energies": "Missed. 20 were too large by 0.17 eV on average (53% of the measured mean), as an offset and not a factor, and the other hybrids' were larger still. In GaN about 0.07 eV of that comes from how the measured ones are defined. Changes within a host were good to 28%, and those over 0.1 eV had the right sign in 96% of pairs. Ten phonon energies were 37% too low, largely as they leave out the ions beyond the cell.", "light": "Missed. All 16 energies were too low, by 0.45 eV on average (17%; DD-r²SCAN's missed by 12% and HISS's by 11%) and by up to 1.3 in ZnO, though changes over 0.2 eV within a host all had the right sign. Ten widths in GaN were within 11% on average, but their order was unreliable.", "cross_sections": "Missed badly. 30 of 44 got a value. The 16 that release under three times their relaxation energy were off by a median factor of 10, and by up to 10⁵. The other 14 were off by a median factor of about 6,000, and by up to 10¹⁰ or more, nearly all too low, as were all 7 at attractive centres.", "barriers": "Missed. The cross-sections' own had a value for only 11, which missed by 0.02 eV on average, or as much as their size. Of the 16 classical barriers on the curves, 8 were under 0.1 eV, and the rest were 0.12 to 2.3 eV. So a high barrier or a small cross-section here doesn't show that the real capture is slow."}, "known_error": "A random sample, of 69 levels of 25 defects, was repeated in HSE06 in a cell about twice as large, at one k-point. In gaps over 2 eV the levels moved by 0.3% of the gap on average, the relaxation energies by 1.5% of their mean and the barriers by 5% of theirs. In narrower gaps those were 1.3%, 7% and 27%, the last mostly in a few cases. Cross-sections typically moved under twofold, but at worst by over 10⁵ (in Ge). By the later, fuller set of those repeats, about one in nine distances between the minima, and one in seven Huang–Rhys factors, moved by 10% or more. Searching 26 crossings in all coordinates changed their barriers by about 20% of their mean, and lowered 5 by over 0.1 eV. In a small cell, VASP's HSE06 repeated 172 sums of the two relaxation energies to 0.3% of their mean in the wider gaps, and to 0.5% in the narrower. In one more it ended in another electronic state, and was 55% higher. A barrier that rests on an extended curve is rough. Searching 61 defects again, with three times the random moves, found a lower state at 7 of their 183 stable charges (4%).", "definitions": "Q is the mass-weighted distance along the straight line from the higher charge's minimum (x = 0) to the lower's (x = 1). A charge's relaxation energy is its energy at the other's structure above its own minimum. Its phonon energy is from the cell's curvature along Q about that minimum, and its Huang–Rhys factor counts the phonons in its relaxation. A barrier on the curves is the least classical energy at which the two states meet, with the carrier at its band's edge. Tunnelling or a crossing off the line can make a real activation energy far lower, and a repulsive centre's field adds to it. Marcus's is (released − λ)²/4λ, for the mean relaxation energy λ, where the two are within twofold. A capture is inverted if it releases more than the final charge's relaxation energy. Light's energies are vertical ones, between the level and that band's edge. They're given where they lie in the gap and both charges keep the carrier on the defect, and don't show that it glows. A width is at half height, for a Gaussian. It takes one vibration along the line for all those in the cell, and so is narrower than they would give wherever soft and stiff ones both take part. A cross-section is for direct capture by many phonons alone, into one final structure, and is the coefficient over √(3kT/m), with the density-of-states mass. It leaves out capture through excited or hydrogen-like states, other vibrations, Auger capture and light, so a real one can be far larger. The carrier is taken to be in its band, though many oxides trap holes by themselves. A host's atom between the sites, with an empty site beside it, has sometimes just swung aside by about 1 Å, with its bonds whole. A small v is a vacancy.", "notes_with_values_in_HSE06_unless_they_name_another_method": ["In this host HSE06 traps a hole with no defect, about 0.35 eV from its band's edge. So a defect binds one only by as much as its level is deeper than that.", "Some of these results are doubtful; see the notes after them."], "band_gap_eV": {"HSE06": 5.62, "DD-r²SCAN": 6.33, "HISS": 6.49, "r²SCAN": 4.47}, "level_above_valence_band_eV": {"HSE06": 4.4, "DD-r²SCAN": 4.74, "HISS": 5.07, "r²SCAN": 3.56}, "distance_between_the_minima_u½Å": {"HSE06": 2.91, "DD-r²SCAN": 2.94, "HISS": 2.96, "r²SCAN": 2.85}, "longest_move_of_an_atom_Å": {"HSE06": 0.22, "DD-r²SCAN": 0.23, "HISS": 0.23, "r²SCAN": 0.22}, "part_of_each_relaxation_energy_from_ions_beyond_the_cell_eV": 0.29, "states": [{"charge": 1, "net_spin_μB": 0, "structure_in_HSE06": "One Al lies 0.58 Å from a 7-fold site of Hf, with 5 O at 1.82 to 1.94 Å. A 3-fold site of O is empty, 2.54 Å from the Al.", "relaxation_energy_eV": {"HSE06": 1.13, "DD-r²SCAN": 1.17, "HISS": 1.22, "r²SCAN": 1.06}, "phonon_energy_meV": {"HSE06": 29, "DD-r²SCAN": 29, "HISS": 30, "r²SCAN": 28}, "Huang_Rhys_factor": {"HSE06": 33.0, "DD-r²SCAN": 34.0, "HISS": 35.0, "r²SCAN": 31.0}}, {"charge": 0, "net_spin_μB": 1, "structure_in_HSE06": "One Al lies 0.50 Å from a 7-fold site of Hf, with 5 O at 1.86 to 1.96 Å. A 3-fold site of O is empty, 2.45 Å from the Al.", "relaxation_energy_eV": {"HSE06": 1.03, "DD-r²SCAN": 1.09, "HISS": 1.14, "r²SCAN": 0.93}, "phonon_energy_meV": {"HSE06": 29, "DD-r²SCAN": 29, "HISS": 30, "r²SCAN": 28}, "Huang_Rhys_factor": {"HSE06": 30.0, "DD-r²SCAN": 31.0, "HISS": 32.0, "r²SCAN": 27.0}}], "electron_capture": {"reaction": "Al_Hf–v_O(+1) + e⁻ → Al_Hf–v_O(0)", "centre": "attractive", "energy_released_eV": {"HSE06": 1.22, "DD-r²SCAN": 1.59, "HISS": 1.43, "r²SCAN": 0.91}, "barrier_rests_on_an_extended_curve_in": "HSE06, DD-r²SCAN and HISS", "barrier_on_the_curves_eV": {"HSE06": 0.01, "DD-r²SCAN": 0.07, "HISS": 0.02, "r²SCAN": 0.0}, "Marcus's_barrier_eV": {"HSE06": 0.0, "DD-r²SCAN": 0.05, "HISS": 0.01, "r²SCAN": 0.0}, "emitted_light_eV": {"HSE06": 0.18, "DD-r²SCAN": 0.5, "HISS": 0.29}, "absorbed_light_that_frees_the_carrier_eV": {"HSE06": 2.35, "DD-r²SCAN": 2.75, "HISS": 2.65, "r²SCAN": 1.97}, "doubts_on_the_cross_section": "A value over 2.4e-14 cm² passes what s-wave scattering allows at 300 K, so it only shows that the capture is very fast.", "direct_multiphonon_cross_section_at_300_K_cm²": {"HSE06": 2.6e-13, "DD-r²SCAN": 6.1e-14, "HISS": 1.9e-13, "r²SCAN": 3.4e-13}, "its_range_among_the_hybrids_in_decades": 0.6, "in_HSE06": {"coupling_eV_per_u½Å": 0.037, "coupling_taken_at": "Al_Hf–v_O(0)", "Sommerfeld_factor_at_300_K": 9.2, "coefficient_at_300_K_cm³_per_s": 2.3e-06, "cross_section_cm²": {"150 K": 5.2e-13, "450 K": 1.7e-13}, "its_activation_energy_near_300_K_eV": -0.03}}, "hole_capture": {"reaction": "Al_Hf–v_O(0) + h⁺ → Al_Hf–v_O(+1)", "centre": "neutral", "energy_released_eV": {"HSE06": 4.4, "DD-r²SCAN": 4.74, "HISS": 5.07, "r²SCAN": 3.56}, "barrier_on_the_curves_eV": {"HSE06": "over 2.5", "DD-r²SCAN": "over 2.5", "HISS": "over 2.5"}, "Marcus's_barrier_eV": {"HSE06": "over 2.5", "DD-r²SCAN": "over 2.5", "HISS": "over 2.5", "r²SCAN": 1.65}, "emitted_light_eV": {"HSE06": 3.27, "DD-r²SCAN": 3.58, "HISS": 3.84, "r²SCAN": 2.5}, "its_width_at_0_K_eV": {"HSE06": 0.52, "DD-r²SCAN": 0.52, "HISS": 0.54, "r²SCAN": 0.5}, "absorbed_light_that_frees_the_carrier_eV": {"HSE06": 5.43, "DD-r²SCAN": 5.83, "HISS": 6.2}, "doubts_on_the_cross_section": "In HSE06 the capture releases over three times its relaxation energy, where one vibration gives far too little, and other routes usually take over. The coupling along the line is very weak, as it is where symmetry forbids it, so other vibrations, or a band just past the edge, may carry the capture.", "direct_multiphonon_cross_section_at_300_K_cm²": {"HSE06": "under 1e-24", "DD-r²SCAN": "under 1e-24", "HISS": "under 1e-24", "r²SCAN": "under 1e-24"}, "in_HSE06": {"coupling_eV_per_u½Å": 0.0023, "coupling_taken_at": "Al_Hf–v_O(+1)", "Sommerfeld_factor_at_300_K": 1.0}}, "agreement_between_methods": {"the_level_lies": {"in the gap's upper half": "HSE06, DD-r²SCAN, HISS and r²SCAN"}, "the_lower_barrier_on_the_curves_is": {"the electron's": "HSE06, DD-r²SCAN, HISS and r²SCAN"}, "the_electron's_capture_is": {"inverted": "HSE06, DD-r²SCAN and HISS", "not inverted": "r²SCAN"}, "the_hole's_capture_is": {"inverted": "HSE06, DD-r²SCAN, HISS and r²SCAN"}, "range_of_λ_among_the_hybrids_as_percent_of_its_mean": 9}, "atoms_in_HSE06": {"orbital_that_takes_the_carrier": "By Löwdin's projections at x = 0.5 and one k-point, which can make like atoms differ, it has 34% on Zr1 (mostly d), 20% on Hf1 (mostly d) and 11% on Al1 (mostly p), and 3% on the half of the atoms that is furthest from the defect.", "bonds_and_near_distances_that_change_most_Å_from_+1_to_0": ["Zr1–Hf1 3.797 → 3.570", "Zr1–Al1 4.339 → 4.155", "Hf1–Al1 4.396 → 4.226", "Hf1–O12 2.988 → 3.145", "Zr2–O6 2.305 → 2.168", "O11–Zr1 2.129 → 2.236", "Hf2–O6 2.397 → 2.317", "Hf1–O10 2.002 → 2.055", "Zr1–O9 2.049 → 2.102"], "shortest_distances_between_a_vacancy's_neighbours_Å": ["Zr–Hf 3.80 → 3.57 (3.43 in the perfect crystal)", "Zr–Al 4.34 → 4.16 (3.72 in the perfect crystal)", "Hf–Al 4.40 → 4.23 (3.77 in the perfect crystal)"], "columns": "atom | place at x = 0, in Å from the defect's middle | move to x = 1, in Å | moments at x = 0 and 1, in μB | Bader charges likewise", "nearest_atoms": ["Al1 | 0.65 -0.95 0.53 | -0.05 0.07 -0.04 | 0.00 0.10 | 2.57 2.53", "O1 | 1.65 -2.09 1.55 | -0.04 0.02 -0.04 | 0.00 0.00 | -1.48 -1.47", "O2 | -0.89 -1.75 1.28 | -0.04 0.02 0.00 | 0.00 0.01 | -1.48 -1.48", "O3 | 0.79 0.23 2.01 | 0.00 0.01 -0.01 | 0.00 0.01 | -1.46 -1.47", "O4 | 1.67 0.30 -0.46 | 0.13 -0.03 0.01 | 0.00 0.03 | -1.50 -1.51", "O5 | 1.23 -2.08 -0.93 | -0.03 0.02 -0.03 | 0.00 0.00 | -1.48 -1.48", "O6 | -1.33 2.99 -1.06 | -0.03 0.22 -0.02 | 0.00 0.04 | -1.41 -1.45", "Hf1 | -2.58 2.03 0.29 | 0.10 -0.02 -0.06 | 0.00 0.21 | 2.75 2.58", "Zr1 | -0.02 2.06 -2.52 | -0.06 -0.06 0.10 | 0.00 0.31 | 2.71 2.43", "O7 | -3.17 0.32 -0.58 | -0.05 -0.01 0.03 | 0.00 0.02 | -1.39 -1.40", "O8 | -1.79 0.93 1.87 | -0.05 0.04 0.07 | 0.00 0.02 | -1.37 -1.37", "Hf2 | 0.24 4.29 0.20 | 0.00 0.01 -0.01 | 0.00 0.01 | 2.78 2.78", "O9 | -1.11 3.39 -3.63 | -0.01 -0.03 0.00 | 0.00 0.01 | -1.37 -1.38", "O10 | -3.81 3.01 1.52 | 0.04 -0.03 -0.04 | 0.00 0.01 | -1.37 -1.37", "O11 | 1.52 3.00 -3.65 | 0.00 -0.01 0.02 | 0.00 0.01 | -1.38 -1.38", "Zr2 | -2.71 4.34 -2.32 | 0.00 0.00 -0.02 | 0.00 0.01 | 2.74 2.74", "O12 | -4.43 0.35 1.93 | -0.04 -0.04 0.04 | 0.00 0.00 | -1.38 -1.37"]}, "curves_in_HSE06": {"columns": "x | Q in u½Å | the cell's energy in eV above its own minimum, of Al_Hf–v_O(+1) | of Al_Hf–v_O(0). Brackets mark a point that the curve leaves out, as one charge's electrons are changing their state there or before it, and a dash one that wasn't obtained.", "points": ["-1.74 | -5.05 | 2.603 | –", "-1.28 | -3.71 | 1.402 | –", "-0.84 | -2.44 | 0.602 | –", "-0.41 | -1.18 | 0.141 | (1.225)", "0.00 | 0.00 | 0.000 | 0.746", "0.25 | 0.73 | 0.053 | 0.436", "0.50 | 1.45 | 0.212 | 0.199", "0.75 | 2.18 | 0.476 | 0.051", "1.00 | 2.91 | 0.845 | 0.000", "1.42 | 4.12 | 1.691 | 0.147", "1.84 | 5.34 | 2.833 | 0.607", "2.26 | 6.58 | 4.280 | 1.405", "2.71 | 7.87 | 6.087 | 2.602"]}, "host_crystal": {"primitive_cell_Å": ["0.0000 5.0511 0.0000", "-0.0077 0.0000 5.0781", "5.2654 0.0000 -0.0080"], "supercell_matrix": [[-2, 1, -1], [1, -2, -1], [-1, -2, 1]], "nearest_image_Å": 12.5, "means_over_directions_in_r²SCAN": {"optical_permittivity": 4.88, "static_permittivity": 23.6, "mean_longitudinal_optical_phonon_meV": 83}, "masses_of_one_band_and_valley_in_HSE06": {"electron": {"density_of_states": 1.8, "harmonic_mean": 1.8}, "hole": {"density_of_states": 2.5, "harmonic_mean": 1.7}}}, "notes_on_the_results": {"notes_with_values_in_HSE06_unless_they_name_another_method": ["This Al_Hf–v_O(0) lies 0.23 eV above the lowest that was found at that charge, which lies on site 3 of O's 4 kinds (2 Hf and 2 Zr at a mean 2.19 Å in the crystal). The level between the two charges' lowest states, which needs a change of site, is at 4.17 eV from the valence band's edge."]}, "run_times": ["HSE06 relaxation and search for lower electronic states in our DFT code, 4 runs (143 atoms): 28 to 36 s each on one H100.", "HSE06 in our DFT code: both charges' relaxations, the points of both curves, and the searches for lower electronic states (143 atoms): 188 s on one H100.", "HSE06 relaxation of the perfect supercell, and band edges in the primitive cell, in our DFT code (144 atoms): 24 s on one H200.", "HSE06 electron–phonon couplings with the band edges in our DFT code (143 atoms): 140 s on one H100.", "DD-r²SCAN in our DFT code: both charges' relaxations, the points of both curves, and the searches for lower electronic states (143 atoms): 242 s on one H100.", "DD-r²SCAN relaxation of the perfect supercell, and band edges in the primitive cell, in our DFT code (144 atoms): 24 s on one H200.", "HISS in our DFT code: both charges' relaxations, the points of both curves, and the searches for lower electronic states (143 atoms): 282 s on one H100.", "HISS relaxation of the perfect supercell, and band edges in the primitive cell, in our DFT code (144 atoms): 34 s on one H200.", "r²SCAN in our DFT code: both charges' relaxations, the points of both curves, and the searches for lower electronic states (143 atoms): 847 s on 32 vCPUs (AMD EPYC 9755).", "r²SCAN relaxation of the perfect supercell, and band edges in the primitive cell, in our DFT code (144 atoms): 17 s on 32 vCPUs (AMD EPYC)."]}